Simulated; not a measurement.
{"material": "amorphous Sb₉Se₉₁", "nominal_atomic_percent": {"Sb": 9.0, "Se": 91.0}, "how_its_cells_were_made": "A learned potential (a NEP) cooled 6 melts of about 100 atoms (starting temperature 1200 K) at 0.7 K/ps, under 0.3 GPa, and another, PET-MAD, annealed them. VASP, in r²SCAN+rVV10 without spin, then relaxed each glass's atoms and volume at 0 K. The melts were cooled under a load, which was chosen to bring six trial glasses near their measured densities. So fast a quench leaves more disorder than a real glass has, and the composition may really crystallise or unmix.", "cell": "Number 4 of 6. One cell's values scatter about the glass's.", "atoms_in_the_cell": {"Sb": 8, "Se": 90}, "structure": {"method": "A learned potential's quench, last relaxed in r²SCAN+rVV10 by our DFT code.", "cubic_cell_side_angstrom": 14.476, "positions_angstrom": {"Sb": [[3.19, 9.89, 0.57], [11.76, 3.92, 6.95], [13.14, 8.06, 4.69], [9.54, 8.47, 5.07], [10.32, 6.01, 9.27], [7.12, 7.86, 7.9], [3.62, 6.46, 8.12], [1.58, 12.32, 12.11]], "Se": [[9.77, 7.65, 12.37], [0.04, 1.5, 4.67], [7.83, 11.77, 3.92], [2.74, 4.23, 12.42], [7.01, 13.01, 8.59], [7.62, 3.21, 13.73], [2.94, 4.21, 4.68], [2.18, 14.25, 7.02], [9.5, 3.77, 8.24], [1.95, 6.28, 5.1], [4.61, 1.29, 14.16], [10.79, 13.36, 5.83], [4.78, 5.4, 12.45], [3.81, 1.75, 9.93], [1.03, 6.72, 10.32], [1.71, 7.18, 1.53], [6.9, 0.96, 14.05], [4.41, 2.3, 1.81], [7.54, 7.86, 13.1], [14.18, 3.75, 14.44], [5.85, 5.2, 8.82], [8.03, 8.66, 2.2], [11.12, 7.09, 3.41], [6.41, 3.83, 11.81], [12.92, 11.28, 9.18], [7.5, 13.29, 2.17], [11.4, 14.29, 10.48], [13.88, 6.79, 1.89], [13.35, 6.96, 12.72], [0.98, 1.51, 2.55], [8.8, 12.02, 12.11], [5.76, 8.88, 2.99], [11.52, 1.63, 2.5], [10.07, 10.51, 13.44], [7.83, 6.85, 0.74], [5.17, 10.64, 12.5], [6.12, 0.75, 5.29], [10.58, 0.68, 0.48], [10.12, 11.56, 4.32], [13.1, 8.41, 0.32], [4.05, 12.24, 11.2], [2.46, 3.72, 10.14], [7.84, 10.49, 10.64], [2.73, 9.98, 4.22], [4.82, 8.4, 6.87], [12.58, 9.56, 10.76], [11.56, 8.51, 6.75], [12.46, 4.91, 13.25], [8.69, 3.34, 4.83], [7.75, 14.39, 6.95], [3.02, 7.88, 10.24], [12.62, 1.44, 7.27], [1.09, 9.35, 7.55], [11.24, 3.89, 2.22], [2.63, 4.97, 1.37], [4.06, 11.92, 4.74], [11.82, 10.01, 2.03], [9.55, 10.14, 8.97], [8.09, 10.28, 7.13], [13.91, 0.06, 13.79], [0.0, 2.09, 12.77], [3.2, 0.79, 3.11], [3.71, 12.36, 6.97], [6.22, 11.86, 14.33], [9.96, 1.31, 11.6], [5.28, 6.68, 3.52], [13.07, 1.14, 9.56], [12.29, 10.81, 12.79], [4.18, 12.25, 1.02], [0.75, 11.26, 9.0], [8.17, 1.6, 10.12], [7.91, 1.19, 3.9], [6.64, 14.37, 10.6], [8.17, 6.46, 6.01], [4.84, 5.82, 1.31], [3.55, 3.11, 6.7], [12.72, 4.95, 9.15], [2.19, 0.14, 9.31], [14.09, 13.62, 4.2], [8.94, 4.29, 2.74], [10.29, 13.05, 1.38], [14.24, 7.68, 8.4], [13.0, 12.61, 5.98], [1.49, 9.97, 13.06], [14.12, 5.62, 5.18], [5.8, 3.66, 6.98], [1.57, 13.64, 14.35], [9.78, 5.37, 11.7], [1.38, 10.57, 2.4], [12.63, 12.08, 1.38]]}}, "density": {"method": "The volume that VASP's r²SCAN+rVV10 gave after the learned potential's quench.", "known_error": "It was about 4% under the measured density in 32 chalcogenide glasses and films.", "g_per_cm3": 4.42}, "thermal_conductivity": {"method": "Calculated by the harmonic theory of Allen and Feldman, in r²SCAN+rVV10 without spin, by our plane-wave PAW DFT code. That relaxed the cell's atoms again at its volume, to 0.003 eV/Å, and found its force constants by perturbation theory, at 300 eV and Γ. They were interpolated to 4×4×4 wavevectors. The long-ranged forces of the Born charges are left out in this cell, where the filled and empty levels at that k-point, which may be a defect's, lie within 0.5 eV, and the levels there are smeared by 0.05 eV. A mode's diffusivity sums its couplings to the others by the heat flux, and we gave that sum's delta function a Gaussian's standard deviation of 0.34 meV, which is four spacings of the lower half of the modes. The modes have Bose–Einstein statistics, and the structure is frozen at every temperature. Anharmonicity, the long free paths of sound waves, any electrons' heat and a film's interfaces are left out.", "known_error": "It usually reads low, and it failed its check on changes. For about 35 chalcogenide glasses and films at room temperature, it gave a median of about 0.75 of the measured value, and 0.6 to 1.15 for eight in ten. Most bulk selenides read about 0.7, as did Ge₂Sb₂Te₅, the best-measured film, while one laboratory's films and two Te-rich glasses mostly read high. It followed the changes among bulk Ge–Ga–Se glasses, but among like tellurides it did worse than assuming none. Other temperatures are unchecked, and many such glasses soften or crystallise below 600 K.", "at_300_k_w_per_m_k": 0.134, "along_x_y_and_z_at_300_k_w_per_m_k": [0.139, 0.133, 0.131], "by_temperature_w_per_m_k": {"100 K": 0.126, "150 K": 0.131, "200 K": 0.133, "250 K": 0.134, "300 K": 0.134, "400 K": 0.135, "500 K": 0.135, "600 K": 0.135}}, "run_times": ["r²SCAN+rVV10 relaxation, perturbation theory and Allen–Feldman sums in our DFT code (98 atoms): 978 s on 16 vCPUs (AMD EPYC)."]}